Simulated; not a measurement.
{"title": "O₃ breaking its O–O bond, on bare TiN(100)", "sort": "an etchant's dissociation", "process": "chemical etching, by neutral molecules or atoms in a vacuum, with no ions, light or solvent", "equation": "the surface + O₃(g) → O (on 1 Ti) + O₂ (on 2 Ti)", "notation": "A star marks an atom that is bound to the rest of the solid, a dot a dangling bond, and (g) one molecule or atom in the gas.", "surface": "bare TiN(100).", "molecules": ["O₃, ozone"], "series": [{"series": "A molecule breaks one of its bonds on a bare surface (the surface: bare TiN(100))", "what_changes": "the etchant", "here": "O₃"}, {"series": "A molecule breaks one of its bonds on a bare surface (the etchant: O₃)", "what_changes": "the surface and its site", "here": "bare TiN(100)"}], "method": {"slab": "The slab was cut from the bulk crystal, with 4 atomic layers. The lowest 2 are held at the bulk's places. For this record DFT relaxed all but the 52 held atoms of the slab's 104 (Ti₅₂N₅₂), in a periodic cell of 10.77 by 10.77 Å at 90° (1.16 nm²) that is 25 Å high.", "dft": "Plane-wave PAW DFT, with a cutoff of 540 eV (around which the plane waves fade out), a 3×3 mesh of k-points centred on Γ, Gaussian smearing of 0.2 eV and a dipole correction. Each gas is one molecule in a box, at the same cutoff. Structures were converged on r²SCAN+rVV10's own forces, to 0.03 eV/Å unless a doubt says otherwise, by our optimiser, in which a learned potential only chooses the next point. Each energy is then a single point with a search for lower electronic states, magnetic ones included. The values in rev-vdW-DF2 and RPBE are such single points on r²SCAN+rVV10's structures, and not those methods' own minima or saddles. RPBE has no dispersion term, so can put a state that dispersion binds, as it does a large adsorbed molecule, far too high. The values on a finer k-mesh are single points on the same structures.", "search": "Paths were searched with the potential PET-MAD (PET-MAD-S 1.6, learned from r²SCAN without spin), with D3(BJ) added. From 3 choices of reacting atoms it relaxed 109 poses with the bonds half made, tried to climb from 16 of them to saddles, and drove the bonds from 10 other starts, and found 20 paths, repeats included. The choices were of these sorts: with only O drawn to Ti; with O drawn to Ti and O to N; with O drawn to Ti and O to Ti. 4 of the lowest paths were then tried in DFT. The record gives one that runs downhill from the gas if there is one, and otherwise the lowest, preferring those without side reactions. Each saddle has a negative curvature in DFT, and was followed down on both sides. A lower path, or another reaction altogether, may exist. Any barrier between the gas and the path's start wasn't searched for in DFT. Beside those counts, a second search from 32 new starts, with another learned potential, offered DFT no further path. The lowest product was sought from poses of the whole gas, and then by 582 relaxations in another learned potential, with the fragments set down at random sites or as in like cases' products. DFT relaxed 3 of the forms that those searches gave. The times that are listed leave out those searches' runs on the potentials.", "zero_point_terms": "They are harmonic, from the vibrations of 9 atoms at and around the reacting bonds, with all the others held.", "warnings": "The optimiser's points go through the program's interface for dynamics, which can warn of a trajectory's energy whenever the search jumps to an unrelated structure. A real change of electronic state at a given structure shows against its single point, and is then listed as a doubt."}, "known_errors": ["This sort of step hasn't been checked against measurements. Where 17 saddles from the same search were set against experiments, mostly for small molecules on silicon and metals, r²SCAN+rVV10's energy from the gas was off by 0.38 eV on average (70% of their mean size), and too low in 16. In a related check of 14 measured bonds of H, O, Cl and I atoms to metals, r²SCAN+rVV10 overbound by a mean 12% (28% in the four with a halogen), where RPBE erred by 5%.", "In a random 44 steps with a whole barrier, a harder search from another seed moved that by a mean 0.04 eV (3%), and lowered no highest saddle by over 0.05 eV, but in two it found only a barrier 0.3 or 0.5 eV (5 or 48%) higher. Of eight with a partial or stray path, it lowered one by 1.05 eV (75% of those barriers' mean). Of 11 with no barrier, it gave a saddle in one. ", "Energies are electronic ones, extrapolated to no smearing, with no zero-point, thermal or entropy terms and no spin–orbit coupling. They hold for this slab and coverage, and the slab's size wasn't varied for this case.", "In tests on other adsorbates, a slab of six layers bound them less strongly than this one, by a mean 0.09 eV in r²SCAN+rVV10 (1 to 11%)."], "reacting_bonds": {"mechanism_searched": "One O–O bond parts. The halves were drawn towards open atoms of the surface, but are free to end anywhere, or to part further.", "site_and_mechanism": "with only O drawn to Ti", "bonds_to_break": ["O105–O106"], "pairs_that_the_search_drew_together": ["Ti79–O105"]}, "outcome": "One saddle was found on the path. The lowest product found with no other bond of the gas parted is another form of O (on 1 Ti) + O₂ (on 2 Ti).", "values": [{"quantity": "barrier", "definition": "The energy of the saddle less that of the path's start.", "eV": {"r²SCAN+rVV10": 0.06, "rev-vdW-DF2": 0.0, "RPBE": -0.02, "r²SCAN+rVV10 on a finer k-mesh": 0.06}, "agreement": "The slab's 2 methods with dispersion span 0.06 eV.", "zero_point_term_to_add_eV": {"r²SCAN+rVV10": -0.03}}, {"quantity": "saddle's energy from the gas", "definition": "The energy of the saddle less that of the reactants apart. It's negative where the saddle lies below the gas's level.", "eV": {"r²SCAN+rVV10": -4.91, "rev-vdW-DF2": -4.35, "RPBE": -3.67, "r²SCAN+rVV10 on a finer k-mesh": -4.88}, "agreement": "The slab's 2 methods with dispersion agree on the sign, and span 0.56 eV, or 11% of r²SCAN+rVV10's value. RPBE, without dispersion, has the same sign as r²SCAN+rVV10.", "zero_point_term_to_add_eV": {"r²SCAN+rVV10": 0.02}}, {"quantity": "reverse barrier", "definition": "The energy of the saddle less that of the path's end.", "eV": {"r²SCAN+rVV10": 3.11, "rev-vdW-DF2": 2.77, "RPBE": 2.82, "r²SCAN+rVV10 on a finer k-mesh": 3.1}, "agreement": "The slab's 2 methods with dispersion span 0.34 eV, or 11% of r²SCAN+rVV10's value.", "zero_point_term_to_add_eV": {"r²SCAN+rVV10": -0.06}}, {"quantity": "adsorption energy", "definition": "The energy of the path's start less that of the reactants apart. It's negative where the gas binds, before it reacts. Only places near the reacting sites were searched.", "eV": {"r²SCAN+rVV10": -4.97, "rev-vdW-DF2": -4.36, "RPBE": -3.65, "r²SCAN+rVV10 on a finer k-mesh": -4.94}, "agreement": "The slab's 2 methods with dispersion agree on the sign, and span 0.61 eV, or 12% of r²SCAN+rVV10's value. RPBE, without dispersion, has the same sign as r²SCAN+rVV10.", "zero_point_term_to_add_eV": {"r²SCAN+rVV10": 0.05}}, {"quantity": "reaction energy", "definition": "The energy of the path's end less that of the reactants apart. It's negative where the step releases energy. The product is the minimum in which this path ends, and may not be the lowest.", "eV": {"r²SCAN+rVV10": -8.03, "rev-vdW-DF2": -7.13, "RPBE": -6.49, "r²SCAN+rVV10 on a finer k-mesh": -7.99}, "agreement": "The slab's 2 methods with dispersion agree on the sign, and span 0.90 eV, or 11% of r²SCAN+rVV10's value. RPBE, without dispersion, has the same sign as r²SCAN+rVV10.", "zero_point_term_to_add_eV": {"r²SCAN+rVV10": 0.08}}, {"quantity": "reaction energy to the lowest product found", "definition": "The energy of the same bond's splitting, to the lowest product of a separate search over sites and conformers, which a learned potential proposed and DFT relaxed. No path to that product was calculated. This case's series take this value. In it O105 is bonded to Ti80; O106 is bonded to O107 and Ti83.", "eV": {"r²SCAN+rVV10": -8.21, "rev-vdW-DF2": -7.3, "RPBE": -6.7, "r²SCAN+rVV10 on a finer k-mesh": -8.17}, "agreement": "The slab's 2 methods with dispersion agree on the sign, and span 0.91 eV, or 11% of r²SCAN+rVV10's value. RPBE, without dispersion, has the same sign as r²SCAN+rVV10."}], "rate_constants": {"about": "log₁₀ of rates in s⁻¹ over one saddle at one site, by harmonic transition-state theory. Each takes its method's energies, and r²SCAN+rVV10's quantum vibrations of the atoms that the zero-point terms cover, with those under 50 cm⁻¹ raised to that. The spread is that of the methods with dispersion. It isn't the whole error, since tunnelling, other paths, anharmonic motion and the other atoms' entropy are left out. None is given where a barrier is too low for the theory, or from a molecule that the method binds by under 3kT. They haven't been checked against measurements, and aren't rates of growth or etching.", "tables": [{"of": "Backwards from the path's end over the saddle.", "rates": [{"celsius": 25, "log10_per_second": {"r²SCAN+rVV10": -38.6, "rev-vdW-DF2": -32.8, "RPBE": -33.6}, "spread_in_decades": 5.8}, {"celsius": 250, "log10_per_second": {"r²SCAN+rVV10": -16.1, "rev-vdW-DF2": -12.8, "RPBE": -13.3}, "spread_in_decades": 3.3}, {"celsius": 600, "log10_per_second": {"r²SCAN+rVV10": -4.2, "rev-vdW-DF2": -2.2, "RPBE": -2.5}, "spread_in_decades": 2.0}]}]}, "notes": ["In the potential, 6 of the 20 paths that were found reached the product with no saddle."], "states": {"about": "All of these are r²SCAN+rVV10's, unless a key names another method. An atom's number is its place in the cell, and a bonded neighbour is any atom within about 1.3 times the sum of the covalent radii, which at a saddle can be a mere contact. Energies count from the surface before the step, with any arriving gas far away. An imaginary wavenumber is from DFT's curvature along a direction that the optimiser's model gave, so its size is a lower limit. Atoms' moments are Hirshfeld's. Where a molecule has no bound empty level, its LUMO is a state of its box. A d band's centre is taken from 10 eV below the Fermi level to 5 eV above. The dipole is the whole cell's, and is positive where its positive end is on top.", "in_order": [{"state": "the surface before the step", "is": "a minimum", "bonded_neighbours_Å": {"Ti79": "N66 2.00, N104 2.12, N101 2.12, N92 2.12, N102 2.12"}, "bader_charges_e": {"Ti79": 1.84}, "work_function_eV": 2.79, "d_band_centres_from_the_fermi_level_eV": {"Ti79": 0.6}, "dipole_e_Å": -0.14}, {"state": "the arriving gas", "is": "a molecule of O₃", "lengths_Å": {"O105–O106": 1.27}, "bonded_neighbours_Å": {"O105": "O106 1.27", "O106": "O107 1.27, O105 1.27"}, "bader_charges_e": {"O105": -0.1, "O106": 0.21}, "moments_muB": {"molecule": 0.0, "O105": -0.34, "O107": 0.34}, "homo_lumo_gap_eV": {"r²SCAN+rVV10": 2.37}}, {"state": "the path's start", "is": "a minimum", "energy_eV": -4.97, "lengths_Å": {"O105–O106": 1.43, "Ti79–O105": 1.88}, "bonded_neighbours_Å": {"Ti79": "O105 1.88, N104 2.13, N92 2.13, N102 2.14, N101 2.14, N66 2.25", "O105": "O106 1.43, Ti79 1.88", "O106": "O105 1.43, O107 1.43"}, "bader_charges_e": {"Ti79": 2.0, "O105": -0.59, "O106": -0.03, "sum over the atoms from the gas": -1.21}, "work_function_eV": 3.84, "dipole_e_Å": -0.83, "other_bonds_since_the_reactants": "Ti80–O107 formed"}, {"state": "the saddle", "is": "a saddle", "energy_eV": -4.91, "lengths_Å": {"O105–O106": 1.61, "Ti79–O105": 1.8}, "imaginary_wavenumber_per_cm": 461, "bonded_neighbours_Å": {"Ti79": "O105 1.80, N102 2.14, N92 2.14, N104 2.15, N101 2.16, N66 2.34", "O105": "O106 1.61, Ti79 1.80", "O106": "O107 1.35, O105 1.61"}, "bader_charges_e": {"Ti79": 2.01, "O105": -0.67, "O106": -0.05, "sum over the atoms from the gas": -1.26}, "work_function_eV": 3.89, "dipole_e_Å": -0.86, "other_bonds_since_the_reactants": "Ti80–O107 formed"}, {"state": "the path's end", "is": "a minimum", "energy_eV": -8.03, "lengths_Å": {"O105–O106": 3.85, "Ti79–O105": 1.63}, "bonded_neighbours_Å": {"Ti79": "O105 1.63, N104 2.18, N102 2.19, N101 2.19, N92 2.20", "O105": "Ti79 1.63", "O106": "O107 1.40, Ti81 1.90"}, "bader_charges_e": {"Ti79": 2.01, "O105": -0.93, "O106": -0.53, "sum over the atoms from the gas": -1.97}, "work_function_eV": 4.36, "dipole_e_Å": -1.16, "other_bonds_since_the_reactants": "Ti80–O107 and Ti81–O106 formed, and N66–Ti79 parted"}]}, "structures": {"about": "Positions in Å of the reacting groups and the atoms that hold them, with the vacuum along +z. The minima and saddles are r²SCAN+rVV10's. The slab is periodic in its plane, so two bonded atoms may be printed a cell apart.", "the path's start": "N66 9.11 8.28 10.27; Ti79 9.13 8.30 12.52; Ti80 10.76 10.76 12.52; Ti81 8.28 12.43 12.24; N92 11.21 8.68 12.29; N101 7.03 7.87 12.36; N102 8.67 10.37 12.30; N104 9.53 6.21 12.38; O105 9.24 8.57 14.37; O106 9.49 9.83 15.00; O107 10.55 10.55 14.37", "the saddle": "N66 9.11 8.28 10.25; Ti79 9.13 8.31 12.60; Ti80 10.77 10.76 12.49; Ti81 8.28 12.43 12.24; N92 11.21 8.68 12.30; N101 7.03 7.87 12.35; N102 8.67 10.37 12.31; N104 9.53 6.20 12.37; O105 9.21 8.49 14.39; O106 9.62 9.90 15.07; O107 10.56 10.56 14.37", "the path's end": "N66 9.11 8.29 10.21; Ti79 9.10 8.26 12.84; Ti80 10.75 10.80 12.51; Ti81 8.32 12.41 12.53; N92 11.20 8.71 12.36; N101 7.01 7.86 12.33; N102 8.66 10.32 12.26; N104 9.53 6.19 12.33; O105 9.04 8.19 14.47; O106 8.98 12.03 14.27; O107 10.15 11.27 14.26"}, "run_times": ["search for the step's paths with the learned potential PET-MAD and D3(BJ) (107 atoms): 489 s on 16 vCPUs (Intel Xeon).", "starts for a second search with the learned potential PET-MAD and D3(BJ) (107 atoms): 433 s on 8 vCPUs (AMD EPYC).", "searches for saddles and their ends with a learned potential, and not DFT (107 atoms): 31 s on one shared H100.", "r²SCAN+rVV10 relaxation, with the learned potential PET-MAD choosing the steps (104 atoms): 266 s on 16 vCPUs (Intel Xeon 6975P-C).", "r²SCAN+rVV10 single point, with a search for lower electronic states (104 atoms): 2,111 s on 16 vCPUs (AMD EPYC 9755).", "r²SCAN+rVV10 relaxation of a molecule in the DFT code, with the learned potential PET-MAD choosing the steps, 2 runs (3 atoms): 35 to 133 s each on 8 vCPUs (AMD EPYC).", "r²SCAN+rVV10 single point of a molecule in the DFT code, with a search for lower electronic states, 3 runs (3 atoms): 57 to 90 s each on 8 vCPUs (AMD EPYC, Intel Xeon).", "r²SCAN+rVV10 search for saddles and their ends in the DFT code, with the learned potential PET-MAD choosing the steps (107 atoms): 19,563 s on 32 vCPUs (Intel Xeon).", "r²SCAN+rVV10 single point, with a search for lower electronic states, 7 runs (107 atoms): 271 to 661 s each on 32 vCPUs (AMD EPYC, AMD EPYC 9755, Intel Xeon, Intel Xeon 6975P-C).", "r²SCAN+rVV10 relaxation, with the learned potential PET-MAD choosing the steps, 4 runs (107 atoms): 582 to 1,994 s each on 32 vCPUs (AMD EPYC 9755, Intel Xeon).", "rev-vdW-DF2 single point, with a search for lower electronic states, 2 runs (104 to 107 atoms): 639 to 813 s each on 16 vCPUs (AMD EPYC 9755, Intel Xeon).", "RPBE single point, with a search for lower electronic states, 2 runs (104 to 107 atoms): 420 to 714 s each on 16 vCPUs (AMD EPYC, AMD EPYC 9755).", "r²SCAN+rVV10 single point, with a search for lower electronic states, 2 runs (104 to 107 atoms): 752 to 1,671 s each on 60 vCPUs (AMD EPYC).", "rev-vdW-DF2 single point of a molecule in the DFT code, with a search for lower electronic states (3 atoms): 36 s on 8 vCPUs (AMD EPYC).", "RPBE single point of a molecule in the DFT code, with a search for lower electronic states (3 atoms): 18 s on 8 vCPUs (AMD EPYC).", "rev-vdW-DF2 single points on 3 structures in the DFT code, with a search for lower electronic states (107 atoms): 1,644 s on 16 vCPUs (Intel Xeon).", "RPBE single points on 3 structures in the DFT code, with a search for lower electronic states (107 atoms): 1,124 s on 16 vCPUs (AMD EPYC).", "r²SCAN+rVV10 single points on 3 structures in the DFT code, with a search for lower electronic states (107 atoms): 1,723 s on 60 vCPUs (AMD EPYC).", "r²SCAN+rVV10 force constants by finite differences in the DFT code, 4 runs (104 to 107 atoms): 1,612 to 3,030 s each on 16 vCPUs (AMD EPYC, Intel Xeon).", "r²SCAN+rVV10 force constants by finite differences in the DFT code (3 atoms): 182 s on 8 vCPUs (AMD EPYC)."]}